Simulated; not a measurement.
{"formula": "Hf3AlN", "space_group": "Cmcm", "property": "electron–phonon coupling and superconductivity", "method": {"name": "Harmonic phonons and their coupling to the electrons by linear response in PBEsol, with spin–orbit coupling, and then the isotropic Eliashberg equations, with an assumed μ* of 0.13, the conventional value (arXiv:cond-mat/9604124), which we take at the phonons' root mean square energy", "program": "dft", "known_error": "In our tests on 11 heavy superconductors it gave 0.4 to 3.4 times the measured transition temperatures, and typically 0.8 times."}, "notes": ["The mesh of phonons stands for a supercell 11 Å wide. The electrons' smearing of 0.4 eV, with which the phonons were calculated, can hide a weak charge-density wave. For the sums over the Fermi surface, the phonons and their coupling were interpolated onto a much denser mesh.", "With an eighth of the points on the mesh for the Fermi surface, λ comes out within 1%, and the transition within 0.1 K. The full mesh's density of states is within 3% of the converged one. The phonons' own mesh wasn't refined. At q = (0, 0, 0.5), q = (0, 1, 0), q = (0.5, 0.5, 0) and q = (0.5, 0.5, 0.5) in the reciprocal axes of the cell that is given, where a distortion would double the primitive cell, the phonons are merely interpolated, so an instability there could be missed.", "A transition temperature of zero means that none was found down to 0.1 K.", "Our own script gets the gap at 0 K, which is Δ and not 2Δ, from the isotropic transition by Mitrović's fit, the coherence length from that gap, and the penetration depth from λ and the plasma energy, as means over directions for a crystal without defects.", "It's in PBEsol since we don't run r²SCAN's linear response with spin–orbit coupling."], "caution": "Some of these results are doubtful; see the notes after them.", "values": {"electron_phonon_coupling_lambda": 0.35, "lambda_by_the_element_that_moves": {"Hf": 0.27, "Al": 0.05, "N": 0.03}, "three_lowest_branches_share_of_lambda_percent": 18, "most_strongly_coupled_share_of_the_zone_that_gives_half_of_lambda_percent": 42, "superconducting_temperature_K": 0.11, "superconducting_temperature_at_other_mu_star_K": {"0.10": 0.35, "0.16": 0}, "superconducting_temperature_anisotropic_K": 0.13, "superconducting_temperature_by_mcmillans_formula_K": 0.13, "superconducting_temperature_by_allen_and_dynes_formula_K": 0.13, "superconducting_gap_meV": 0.017, "london_penetration_depth_nm": 60, "coherence_length_nm": 3800, "sommerfeld_coefficient_with_phonon_enhancement_mJ_per_K2_per_mol_of_formula_units": 7.9, "states_of_both_spins_at_fermi_level_per_eV_per_atom": 0.5, "plasma_energy_eV": 3.8, "root_mean_square_fermi_speed_1e6_m_per_s": 0.43, "coupling_weighted_logarithmic_mean_phonon_energy_meV": 18, "coupling_weighted_root_mean_square_phonon_energy_meV": 27, "lambda_times_mean_square_phonon_energy_meV2": 250, "phonon_energy_below_which_half_of_lambda_lies_meV": 15, "highest_phonon_energy_meV": 68}, "structure": {"cell": {"a": 3.308, "b": 11.345, "c": 8.856}, "sites": [["Hf", "4c", 0, 0.0434, 0.25], ["Hf", "8f", 0, 0.3714, 0.0421], ["Al", "4c", 0, 0.7468, 0.25], ["N", "4a", 0, 0, 0]], "relaxed_in": "r²SCAN", "starting_structure": "a calculated one from the Materials Project"}, "ground_state": {"method": "r²SCAN", "program": "dft", "energy_above_hull_meV_per_atom": 0, "magnetic_order": "none"}, "notes_on_the_results": {"notes": ["The values aren't for the structure given, but for the one to which it relaxes again in PBEsol without spin–orbit coupling, where its volume is 1.6% smaller.", "The anisotropic transition temperature is from equations that let the gap vary over the Fermi surface, and follow the density of states away from the Fermi level. At a quarter of that temperature, the middle 90% of the states at the Fermi level have gaps of 0.016 to 0.024 meV, a spread of 43% of their mean. With a transition under 1 K, that spread is unsure, and isn't among the values."]}, "run_times": {"this_property": ["PBEsol single point, 2 runs (10 atoms): 4 s (81 k-points) and 30 s (600 k-points) on 4 vCPUs (Intel Xeon 6975P-C).", "PBEsol relaxation (10 atoms, 288 k-points, 6 steps): 86 s on 4 vCPUs (AMD EPYC 7R43).", "PBEsol+SOC DFPT electron–phonon coupling with its ground state, Boltzmann resistivity and Eliashberg equations (10 atoms, 270 k-points, 10-point q-mesh, 5,120-point fine k- and q-mesh): 4.9 h on 60 vCPUs (AMD EPYC).", "Together these used 292 vCPU-hours."]}}